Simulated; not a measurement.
{"formula": "Mn3Sn5Br16", "space_group": "Cm", "property": "magnetic ordering temperature, exchange couplings and magnons", "method": {"name": "r²SCAN+U+rVV10 (U = 1.7 eV on Mn) fit to collinear orders' energies, with a classical Monte Carlo", "program": "The DFT code and UppASD 6.0.2", "known_error": "On oxides and fluorides with a U it was mostly too low, and came within a quarter of the measured ordering temperature for 7 of 9 in our first test but only 1 of 11 in a second, where it gave 0.1 to 2 times the measured one, and it was far too high for a ferromagnetic iodide."}, "notes": ["These values belong to the calculated collinear order, which may well not be the real one, and another order would have others.", "The couplings are from the energies of collinear orders, with the relaxed crystal held. 14 runs were made, in cells of up to 48 atoms. The k-meshes have 8 to 18 points.", "The Curie–Weiss temperature is much rougher than an ordering temperature, and can have the wrong sign where couplings compete.", "With the same couplings, quantum spins S would have mean-field and Curie–Weiss temperatures (S + 1)/S times as large as these classical ones.", "With a U the couplings and magnons may still be too strong. Classical spins order too low, which can hide that in the temperature.", "An element's sites are numbered as they come in the structure.", "The values leave out spin–orbit coupling.", "The remaining notes are on the crystal's structure and ground state.", "In our tests on five chlorides and bromides, the gap in r²SCAN with a U was up to 1.5 eV too narrow.", "r²SCAN+U+rVV10 can choose the wrong magnetic order, or give one to a crystal that really has none."], "caution": "Some of these results are doubtful; see the notes after them.", "values": {"curie_temperature_K": null}, "structure": {"cell": {"a": 14.506, "b": 8.086, "c": 13.22, "beta": 90.88}, "sites": [["Mn", "2a", 0, 0, 0], ["Mn", "4b", 0.0802, 0.2537, 0.5117], ["Sn", "2a", 0.3259, 0, 0.5103], ["Sn", "2a", 0.4994, 0, 0.255], ["Sn", "2a", 0.8409, 0, 0.745], ["Sn", "4b", 0.2502, 0.2437, 0.0098], ["Br", "2a", 0.0094, 0, 0.6217], ["Br", "2a", 0.1498, 0, 0.8803], ["Br", "2a", 0.1517, 0, 0.3973], ["Br", "2a", 0.3165, 0, 0.1676], ["Br", "2a", 0.5089, 0, 0.627], ["Br", "2a", 0.6594, 0, 0.4024], ["Br", "2a", 0.6723, 0, 0.878], ["Br", "2a", 0.8524, 0, 0.1272], ["Br", "4b", 0.0803, 0.2334, 0.1176], ["Br", "4b", 0.2314, 0.2386, 0.6324], ["Br", "4b", 0.4257, 0.2611, 0.8804], ["Br", "4b", 0.4324, 0.257, 0.3869]], "relaxed_in": "r²SCAN+U+rVV10 (U = 1.7 eV on Mn)", "starting_structure": "a calculated one from the Alexandria database"}, "ground_state": {"method": "r²SCAN+U+rVV10", "program": "dft", "energy_above_hull_meV_per_atom": 49, "magnetic_order": "ferrimagnetic", "kind_of_order_is_decided_in_this_method": false}, "notes_on_the_results": {"notes": ["The fit is too poor for any of the figures below to be given as a value. Such a misfit comes from couplings of more than two spins, from orbitals that are filled differently in different orders, or from longer couplings than could be fitted.", "They are fitted to E = −Σ J e·e over pairs of unit vectors, so a positive J favours parallel spins. There are 7 couplings, out to 8.1 Å, which take in those of longer bonds. Of the couplings, 2 are too small to tell from none, and taken as none. The fit misses the energies by 0.12 meV per spin, where those energies span 1.2 meV per spin. The spins are Mn1 5.0 and Mn2 5.0 μB, by the orders' net moments.", "The chief couplings in meV, each with the first atom's number of such neighbours and how their spins lie: Mn2–Mn2 +0.89 (1 at 3.98 Å, parallel), +0.78 (1 at 4.10 Å, parallel), −0.31 (2 at 7.25 Å, parallel), −0.30 (2 at 8.09 Å, parallel); Mn1–Mn2 −0.18 (2 at 6.89 Å, opposed).", "All of one atom's couplings add up to: Mn1 +0.36, Mn2 +0.63 meV. In such a sum each counts as positive where it favours this order. In the model, parallel spins lie 0.24 meV per spin above this order, with the structure held.", "Cooled in UppASD, the model ends in a spiral or canted state, 0.44 meV per spin below this order. That gain is 61.9% of the cooled state's energy. In that state the Mn2–Mn2 pairs at 7.25 Å that are parallel in this order have a mean cosine of −1.00, and the Mn2–Mn2 pairs at 8.09 Å that are parallel in this order have a mean cosine of 0.00.", "In a classical Monte Carlo (UppASD) the cooled state orders at 1.8 K, against 7.0 K in mean field. That state isn't the collinear order that was calculated. In one direction its order has next to no stiffness, since its layers or chains are hardly coupled or since couplings cancel, and a lone layer or chain of such spins never quite orders. So the Monte Carlo's figure is only an estimate: the temperature at which the order spreads across the finite sample that was simulated, or across one of its layers. Whether and where the real crystal orders would depend on its anisotropy and on quantum fluctuations, which are left out. The Curie–Weiss temperature is +0.24 K for these classical spins. In a ferrimagnet the Curie–Weiss temperature describes only the susceptibility far above the transition, and says little about the transition itself.", "The remaining notes are on the crystal's structure and ground state.", "The magnetic order is undecided, since the lowest states are too close to rank with confidence."]}, "run_times": {"this_property": ["r²SCAN+U+rVV10 single point, 14 runs (spin-polarised): from 19 s (24 atoms, 18 k-points) to 80 s (48 atoms, 12 k-points) on 16 vCPUs, summing to 11 min.", "UppASD, classical Heisenberg Monte Carlo temperature scan with the model's ground state (3 spins and 8 couplings per cell, supercells of some thousands of spins): 95 s on 16 vCPUs (AMD EPYC).", "Together these used 3.3 vCPU-hours."]}}